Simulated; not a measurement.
{"formula": "C16H28N10O10Zn", "space_group": "P-1", "property": "electric field gradients and quadrupole couplings", "method": {"name": "r²SCAN+rVV10", "program": "dft", "known_error": "In our tests on 74 crystals, 83 quadrupole couplings of various elements lay typically 10% from the measured ones, and within 25% four times in five, though small ones can be far off."}, "notes": ["The gradients are for atoms at rest. Vzz is the tensor's principal value of largest size. A coupling is the size of eQVzz/h, for the isotope's tabulated quadrupole moment Q (Stone, IAEA, INDC(NDS)-0833, 2021). A site's number counts its element's sites in the structure's order.", "Our tests had no ²H, and no ¹⁴N in a molecule. Where water or a CH₃, NH₃ or NH₄ group turns, a measured coupling is an average, and can be far smaller.", "The remaining notes are on the crystal's structure and ground state.", "In a crystal of molecules, the gap in r²SCAN+rVV10 was typically 35 to 45% narrower than by G₀W₀ in our tests."], "caution": "Some of these results are doubtful; see the notes after them.", "structure": {"cell": {"a": 7.499, "b": 8.998, "c": 9.03, "alpha": 95.75, "beta": 107.03, "gamma": 96.01}, "sites": [["Zn", "1a", 0, 0, 0], ["C", "2i", 0.0737, 0.8569, 0.3089], ["C", "2i", 0.14, 0.7894, 0.5808], ["C", "2i", 0.2479, 0.0731, 0.3519], ["C", "2i", 0.255, 0.6633, 0.5968], ["C", "2i", 0.275, 0.0224, 0.4935], ["C", "2i", 0.4002, 0.6367, 0.7212], ["C", "2i", 0.4367, 0.3145, 0.8612], ["C", "2i", 0.4519, 0.6008, 0.2297], ["O", "2i", 0.0132, 0.5428, 0.8214], ["O", "2i", 0.1161, 0.2286, 0.0614], ["O", "2i", 0.248, 0.9584, 0.944], ["O", "2i", 0.3102, 0.3759, 0.898], ["O", "2i", 0.4808, 0.1879, 0.8933], ["N", "2i", 0.1219, 0.9688, 0.2373], ["N", "2i", 0.1634, 0.885, 0.4642], ["N", "2i", 0.211, 0.5398, 0.4867], ["N", "2i", 0.3191, 0.4389, 0.5363], ["N", "2i", 0.435, 0.4976, 0.6781], ["H", "2i", 0.0246, 0.2437, 0.7458], ["H", "2i", -0.0088, 0.7425, 0.5472], ["H", "2i", 0.05, 0.3065, 0.0995], ["H", "2i", 0.0544, 0.489, 0.2904], ["H", "2i", 0.1322, 0.5029, 0.844], ["H", "2i", 0.1863, 0.2779, 0.999], ["H", "2i", 0.1737, 0.8606, 0.6931], ["H", "2i", 0.3057, 0.178, 0.3254], ["H", "2i", 0.3285, 0.0481, 0.9339], ["H", "2i", 0.3305, 0.9017, 0.0154], ["H", "2i", 0.3612, 0.0689, 0.6105], ["H", "2i", 0.3244, 0.5348, 0.1479], ["H", "2i", 0.4109, 0.6801, 0.3086], ["H", "2i", 0.4753, 0.7021, 0.8331]], "relaxed_in": "r²SCAN+rVV10", "starting_structure": "a measured one from the Crystallography Open Database"}, "values": {"sites": {"Zn": {"Vzz_1e21_V_per_m2": -3.67, "asymmetry": 0.43, "isotope": "67Zn", "quadrupole_coupling_size_MHz": 10.8, "highest_NQR_line_MHz": 3.14}, "C1": {"Vzz_1e21_V_per_m2": -1.93, "asymmetry": 0.25}, "C2": {"Vzz_1e21_V_per_m2": 3.6, "asymmetry": 0.56}, "C3": {"Vzz_1e21_V_per_m2": -2.17, "asymmetry": 0.11}, "C4": {"Vzz_1e21_V_per_m2": -1.43, "asymmetry": 0.34}, "C5": {"Vzz_1e21_V_per_m2": -2.38, "asymmetry": 0.62}, "C6": {"Vzz_1e21_V_per_m2": -2.48, "asymmetry": 0.11}, "C7": {"Vzz_1e21_V_per_m2": 3.8, "asymmetry": 0.22}, "C8": {"Vzz_1e21_V_per_m2": 3.58, "asymmetry": 0.3}, "O1": {"Vzz_1e21_V_per_m2": -13.8, "asymmetry": 0.79, "isotope": "17O", "quadrupole_coupling_size_MHz": 8.54, "highest_NQR_line_MHz": 2.34}, "O2": {"Vzz_1e21_V_per_m2": -13.0, "asymmetry": 0.68, "isotope": "17O", "quadrupole_coupling_size_MHz": 8.03, "highest_NQR_line_MHz": 2.24}, "O3": {"Vzz_1e21_V_per_m2": -12.9, "asymmetry": 0.78, "isotope": "17O", "quadrupole_coupling_size_MHz": 8.01, "highest_NQR_line_MHz": 2.2}, "O4": {"Vzz_1e21_V_per_m2": -12.3, "asymmetry": 0.57, "isotope": "17O", "quadrupole_coupling_size_MHz": 7.61, "highest_NQR_line_MHz": 2.16}, "O5": {"Vzz_1e21_V_per_m2": -12.7, "asymmetry": 0.59, "isotope": "17O", "quadrupole_coupling_size_MHz": 7.87, "highest_NQR_line_MHz": 2.23}, "N1": {"Vzz_1e21_V_per_m2": -5.66, "asymmetry": 0.31, "Vzz_axis": "at 52° to its shortest bond (to C)", "isotope": "14N", "quadrupole_coupling_size_MHz": 2.8, "highest_NQR_line_MHz": 2.31}, "N2": {"Vzz_1e21_V_per_m2": -4.84, "asymmetry": 0.21, "Vzz_axis": "at 89° to its shortest bond (to C)", "isotope": "14N", "quadrupole_coupling_size_MHz": 2.39, "highest_NQR_line_MHz": 1.92}, "N3": {"Vzz_1e21_V_per_m2": -8.45, "asymmetry": 0.3, "Vzz_axis": "at 66° to its shortest bond (to N)", "isotope": "14N", "quadrupole_coupling_size_MHz": 4.18, "highest_NQR_line_MHz": 3.45}, "N4": {"Vzz_1e21_V_per_m2": -8.13, "asymmetry": 0.92, "Vzz_axis": "at 46° to its shortest bond (to N)", "isotope": "14N", "quadrupole_coupling_size_MHz": 4.02, "highest_NQR_line_MHz": 3.94}, "N5": {"Vzz_1e21_V_per_m2": -5.28, "asymmetry": 0.53, "Vzz_axis": "at 87° to its shortest bond (to N)", "isotope": "14N", "quadrupole_coupling_size_MHz": 2.61, "highest_NQR_line_MHz": 2.31}, "H1": {"Vzz_1e21_V_per_m2": 2.85, "asymmetry": 0.12, "isotope": "2H", "quadrupole_coupling_size_MHz": 0.197, "highest_NQR_line_MHz": 0.154}, "H2": {"Vzz_1e21_V_per_m2": 2.62, "asymmetry": 0.07, "isotope": "2H", "quadrupole_coupling_size_MHz": 0.181, "highest_NQR_line_MHz": 0.139}, "H3": {"Vzz_1e21_V_per_m2": 2.99, "asymmetry": 0.12, "isotope": "2H", "quadrupole_coupling_size_MHz": 0.206, "highest_NQR_line_MHz": 0.161}, "H4": {"Vzz_1e21_V_per_m2": 3.19, "asymmetry": 0.15, "isotope": "2H", "quadrupole_coupling_size_MHz": 0.22, "highest_NQR_line_MHz": 0.174}, "H5": {"Vzz_1e21_V_per_m2": 3.83, "asymmetry": 0.12, "isotope": "2H", "quadrupole_coupling_size_MHz": 0.265, "highest_NQR_line_MHz": 0.206}, "H6": {"Vzz_1e21_V_per_m2": 3.23, "asymmetry": 0.13, "isotope": "2H", "quadrupole_coupling_size_MHz": 0.223, "highest_NQR_line_MHz": 0.175}, "H7": {"Vzz_1e21_V_per_m2": 2.55, "asymmetry": 0.07, "isotope": "2H", "quadrupole_coupling_size_MHz": 0.176, "highest_NQR_line_MHz": 0.135}, "H8": {"Vzz_1e21_V_per_m2": 2.98, "asymmetry": 0.07, "isotope": "2H", "quadrupole_coupling_size_MHz": 0.206, "highest_NQR_line_MHz": 0.158}, "H9": {"Vzz_1e21_V_per_m2": 3.24, "asymmetry": 0.14, "isotope": "2H", "quadrupole_coupling_size_MHz": 0.224, "highest_NQR_line_MHz": 0.176}, "H10": {"Vzz_1e21_V_per_m2": 3.5, "asymmetry": 0.13, "isotope": "2H", "quadrupole_coupling_size_MHz": 0.242, "highest_NQR_line_MHz": 0.189}, "H11": {"Vzz_1e21_V_per_m2": 2.9, "asymmetry": 0.11, "isotope": "2H", "quadrupole_coupling_size_MHz": 0.201, "highest_NQR_line_MHz": 0.156}, "H12": {"Vzz_1e21_V_per_m2": 2.67, "asymmetry": 0.09, "isotope": "2H", "quadrupole_coupling_size_MHz": 0.185, "highest_NQR_line_MHz": 0.143}, "H13": {"Vzz_1e21_V_per_m2": 2.74, "asymmetry": 0.07, "isotope": "2H", "quadrupole_coupling_size_MHz": 0.189, "highest_NQR_line_MHz": 0.146}, "H14": {"Vzz_1e21_V_per_m2": 2.88, "asymmetry": 0.08, "isotope": "2H", "quadrupole_coupling_size_MHz": 0.199, "highest_NQR_line_MHz": 0.153}}}, "ground_state": {"method": "r²SCAN+rVV10", "program": "dft", "energy_above_hull_meV_per_atom": 191, "magnetic_order": "none"}, "notes_on_the_results": {"notes": ["By Löwdin's projections, N1's p orbital along the axis of Vzz holds 1.56 electrons, and the two across it 1.22 each on average; N3's p orbital along the axis of Vzz holds 1.51 electrons, and the two across it 1.12 each on average; N4's p orbital along the axis of Vzz holds 1.46 electrons, and the two across it 1.08 each on average. These counts move charge from anions to cations, so they compare only between sites with like neighbours, and to about 0.03 electron. In our tests such counts followed large changes of a gradient, but not always those of about 10%.", "Where the asymmetry is near 1, Vzz's sign and axis say little.", "The remaining notes are on the crystal's structure and ground state.", "Its volume ends 6% smaller than in the measured structure from which it began. The calculation leaves out thermal and zero-point expansion."]}, "run_times": {"this_property": ["r²SCAN+rVV10 single point with electric field gradients (65 atoms, 72 k-points): 33 s on 16 vCPUs (AMD EPYC).", "r²SCAN+rVV10 single point (65 atoms, 72 k-points): 45 s on 16 vCPUs (AMD EPYC).", "Together these used 21 vCPU-minutes."]}}